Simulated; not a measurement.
{"formula": "PtTe", "space_group": "R-3m", "property": "core-level shift in X-ray photoemission", "of": {"line": "Te 3d", "reference": "NiTe₂, in space group 164"}, "method": {"name": "r²SCAN without spin–orbit coupling, with a core electron lifted to the Fermi level on one atom in a supercell of 64 atoms, and the valence electrons relaxed (ΔSCF). Our own script subtracts the reference crystal's result", "program": "VASP 6.6.1", "known_error": "In our tests on 43 lines of metals it missed the measured shifts by 0.3 eV on average, and Pd's and Pt's in intermetallics were about 0.6 too high."}, "notes": ["A positive shift is a higher binding energy than the reference's. The initial-state part is from the level's depth in the ground state, and the screening part is positive where the hole is screened less well than in the reference. Satellites, vibrations and surfaces are left out.", "The level's depth is from the crystal's own cell, and the screening part from two runs of the supercell with the same settings, with the hole and without. There the hole's atom is a species of its own, and the others may have softer PAW files.", "The reference was calculated at its measured structure."], "caution": "The crystal's structure or ground state is in some doubt; see the notes after the results.", "values": {"binding_energy_from_the_fermi_level_eV": 572.8, "binding_energy_shift_eV": 0.18, "initial_state_part_eV": 0.11, "screening_part_eV": 0.07, "counted_from": "the Fermi level", "reference_counted_from": "the Fermi level"}, "structure": {"cell": {"a": 3.964, "c": 20.212}, "sites": [["Pt", "6c", 0, 0, 0.1301], ["Te", "6c", 0, 0, 0.4024]], "relaxed_in": "r²SCAN+rVV10", "starting_structure": "a measured one from the Crystallography Open Database"}, "ground_state": {"method": "r²SCAN+rVV10", "program": "our DFT code", "energy_above_hull_meV_per_atom": 0, "magnetic_order": "none"}, "notes_on_the_results": {"notes": ["The remaining notes are on the crystal's structure and ground state.", "Learned potentials relaxed some other structures of this formula and put them higher, and DFT didn't calculate them, so one may still be lower."]}, "run_times": {"this_property": ["VASP, r²SCAN ground state with its core levels, 2 runs: 55 s (4 atoms, 2,704 k-points) and 87 s (3 atoms, 3,757 k-points) on 16 vCPUs (AMD EPYC).", "VASP, r²SCAN ΔSCF core-level binding energy from a ground state and a core-hole run, 2 runs: 8.2 min (64 atoms, 3×3×3 k-mesh) and 10 min (54 atoms, 25 k-points) on 16 vCPUs.", "Together these used 5.5 vCPU-hours.", "Its runs, timed or not, include those on its reference."]}}